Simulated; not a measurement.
{"formula": "Pu(HSO4)2(SO4)", "space_group": "P-1", "property": "magnetic ordering temperature, exchange couplings and magnons", "method": {"name": "r²SCAN+U (U = 1 eV on Pu) fit to collinear orders' energies, with a classical Monte Carlo", "program": "The DFT code and UppASD 6.0.2", "known_error": "Our tests had too few crystals with such spins to give its error."}, "notes": ["These values belong to the calculated collinear order, which may well not be the real one, and another order would have others.", "The couplings are from the energies of collinear orders, with the relaxed crystal held. 18 runs were made, in cells of up to 72 atoms. The k-meshes have 12 to 24 points.", "The Curie–Weiss temperature is much rougher than an ordering temperature, and can have the wrong sign where couplings compete.", "With the same couplings, quantum spins S would have mean-field and Curie–Weiss temperatures (S + 1)/S times as large as these classical ones.", "With a U the couplings and magnons may still be too strong. Classical spins order too low, which can hide that in the temperature.", "The remaining notes are on the crystal's structure and ground state.", "r²SCAN+U can choose the wrong magnetic order, or give one to a crystal that really has none."], "caution": "Some of these results are doubtful; see the notes after them.", "structure": {"cell": {"a": 5.678, "b": 8.93, "c": 9.388, "alpha": 64.59, "beta": 87.9, "gamma": 89.4}, "sites": [["Pu", "2i", 0.2429, 0.3231, 0.3266], ["H", "2i", 0.1299, 0.7653, 0.0936], ["H", "2i", 0.4407, 0.1687, 0.7799], ["S", "2i", 0.2499, 0.3964, 0.6898], ["S", "2i", 0.2579, 0.6915, 0.9195], ["S", "2i", 0.2619, 0.8789, 0.4055], ["O", "2i", 0.0117, 0.429, 0.7364], ["O", "2i", 0.0685, 0.7161, 0.8105], ["O", "2i", 0.0613, 0.7664, 0.4881], ["O", "2i", 0.1992, 0.0456, 0.3895], ["O", "2i", 0.2192, 0.8165, 0.9924], ["O", "2i", 0.2746, 0.433, 0.5233], ["O", "2i", 0.258, 0.5248, 0.0441], ["O", "2i", 0.2751, 0.2091, 0.792], ["O", "2i", 0.3091, 0.8782, 0.2523], ["O", "2i", 0.43, 0.4819, 0.7356], ["O", "2i", 0.4821, 0.7466, 0.8318], ["O", "2i", 0.4728, 0.8218, 0.5026]], "relaxed_in": "r²SCAN+U (U = 1 eV on Pu)", "starting_structure": "a guess, made by putting other elements into another crystal's structure, and relaxing or resizing it with learned potentials"}, "values": {"curie_temperature_K": null}, "ground_state": {"method": "r²SCAN+U", "program": "dft", "energy_above_hull_meV_per_atom": 0, "magnetic_order": "ferromagnetic", "kind_of_order_is_decided_in_this_method": false}, "notes_on_the_results": {"notes": ["Because of the f moments of Pu, none of the figures below is given as a value.", "They are fitted to E = −Σ J e·e over pairs of unit vectors, so a positive J favours parallel spins. There are 7 couplings, out to 6.3 Å, which take in those of longer bonds. The fit misses the energies by 0.00 meV per spin, where those energies span 0.87 meV per spin. The spins are Pu 4.0 μB, by the orders' net moments. Spin–orbit coupling is left out, and the functional describes the f moments of Pu badly, so what follows may be far from the truth.", "The chief couplings in meV, each with the first atom's number of such neighbours: Pu–Pu +0.02 (2 at 5.68 Å), +0.46 (1 at 5.92 Å), −0.01 (1 at 6.01 Å), +0.19 (1 at 6.05 Å), −0.01 (1 at 6.19 Å), +0.12 (1 at 6.23 Å), +0.10 (1 at 6.30 Å).", "All of one atom's couplings add up to: Pu +0.91 meV.", "In the model this order is stable against every small turn, so no spiral, canting or other order lies lower.", "In a classical Monte Carlo (UppASD) it orders at 1.8 K, against 3.5 K in mean field. The Curie–Weiss temperature is +3.5 K for these classical spins.", "Magnons, by UppASD's linear spin-wave theory without anisotropy: their band is 0.87 meV wide, and the stiffness D of ħω = Dq² is 1.6 meV Å², the geometric mean of three principal values that run from 0.61 to 2.9. That is an exchange stiffness A of 0.01 pJ/m.", "The remaining notes are on the crystal's structure and ground state.", "The ground state's moments on plutonium are the spins alone, without the orbital moments that spin–orbit coupling brings. The real moments on plutonium, and their order, may be quite different, or they may vanish.", "The magnetic order is undecided, since the lowest states are too close to rank with confidence."]}, "run_times": {"this_property": ["r²SCAN+U single point, 18 runs (spin-polarised): from 40 s (36 atoms, 24 k-points) to 2.5 min (72 atoms, 12 k-points) on 16 vCPUs, summing to 30 min.", "UppASD, classical Heisenberg Monte Carlo temperature scan with the model's ground state and spin waves (2 spins and 8 couplings per cell, supercells of some thousands of spins): 15 s on 16 vCPUs (AMD EPYC).", "Together these used 8.0 vCPU-hours."]}}